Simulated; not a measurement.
{"step": "the N vacancy + H₂ → 2 H on its cations, in a cell of charge +1", "site": "a vacancy of N", "place": "4.2 Å into the GaN from interface 1, the Ga face, (0001), of GaN under Al₀.₂₅Ga₀.₇₅N", "stack": "Al₀.₂₅Ga₀.₇₅N on GaN(0001)", "series": ["the reactions of one N vacancy (at N97, a vacancy of N) in a stack of Al₀.₂₅Ga₀.₇₅N on GaN(0001), by the reagent", "the step the N vacancy + H₂ → 2 H on its cations, in a cell of charge +1, at the N vacancy of GaN in a stack of Al₀.₂₅Ga₀.₇₅N on GaN(0001), by its depth at interface 1, the Ga face, (0001), of GaN under Al₀.₂₅Ga₀.₇₅N"], "model": "The clean cell has 320 atoms and is 12.7 × 11.0 Å in the plane. It repeats 13 Å of GaN and 13 Å of Al₀.₂₅Ga₀.₇₅N, with no vacuum. The cell is a coherent (0001) superlattice of 13 Å of GaN and 13 Å of Al₀.₂₅Ga₀.₇₅N, with GaN's r²SCAN lattice constant in the plane (a = 3.184 Å). The Al₀.₂₅Ga₀.₇₅N is stretched by 0.7%. An alloy is ordered, so that each site's four neighbours have their sublattice's mean composition, and its band edges differ somewhat from a random one's. The stack has no carriers to screen its interfaces' polarisation charges, so each layer has a field, and there is no electron gas. It was built from the ideal lattices, and r²SCAN relaxed its atoms and its period.", "method": "Plane-wave PAW DFT in our DFT code, with waves that fade out about a cutoff of 510 eV and end at 561, the one k-point (¼, ¼, ¼) and 0.01 eV of Gaussian smearing. A model of springs sketched routes for this step, with its possible partners and the sides from which they meet. A learned potential followed those, and proposed 3 routes. The meta-GGA r²SCAN took a single point at each one's top, and relaxed the ends of each, with all atoms free in a fixed lattice. It ran a climbing-image nudged elastic band of five inner images on 3 of them, and the one with about the lowest top is given, with a preference for the named bonds and for low ends. The screened hybrid HSE06 then relaxed that route's ends and band again. The values in the double range-separated hybrid HISS are single points on HSE06's structures. A charge's periodic images are removed by this study's own solution of Komsa and Pasquarello's model for layered dielectrics. A band edge is the bulk's in the same functional, lined up by the potential in its layer. Every functional's start, top and end were solved with a search for lower electronic states. This is one step at one site of one model, and another mechanism can be lower. The energies have no vibrations, tunnelling or temperature.", "known_errors": "Against 10 measured activation energies of H₂'s reaction with dangling bonds and of the H's loss, with zero-point terms, HSE06 was 0.35 eV off on average (16% of their size). That missed our marks, but beat predicting no change between like cases. The others' mean misses were: HISS 0.36 eV (17%), r²SCAN 0.39 eV (18%). At the Si and Ge of a channel, its barriers counted from H₂ in the gas were on average 0.33 eV too low (21%), and its energies to free an H atom 0.48 eV too high (18%). Some of the measured barriers count from H₂ dissolved in the oxide, which could move that first error by 0.1 eV (6%) either way. Those are all in Si, SiGe, SiC or SiO₂, and no other material's, passivant's or step's energy was checked. In 162 cases drawn at random, a wider search from another seed found a top over 0.1 eV lower in r²SCAN for 11, by up to 1.05 eV (65% of its barrier). In 124 cases, VASP's r²SCAN barrier on the same structures differed by 0.01 eV on average (0.9%).", "notes": ["The two paths differ in whether Ga81–H321 changes, so some of the functionals' spread may come from that."], "conventions": "The reaction energy is the end's less the start's. Each is this route's own local minimum, with the reactants or the products side by side, and their lowest form can lie well under it. Atoms keep their numbers in the clean stack, but for added ones and the site's own H, which follow those, and z runs across the layers. Each near atom is given in one periodic image, so a bond may cross the cell's edge. An IAO charge is an atom's charge in our DFT code's intrinsic atomic orbitals. This thin cell's gap is wider than the bulk's, so it can hold a carrier on atoms that it would leave in a thick layer.", "bonds_in_HSE06": {"broken": ["H321–H322"], "formed": ["Ga81–H321", "Ga117–H322", "Ga121–H322", "Ga125–H321"]}, "barrier_eV": {"HSE06": 0.18, "HISS": 0.18, "r²SCAN": 0.12}, "reverse_barrier_eV": {"HSE06": 1.92, "HISS": 2.16, "r²SCAN": 1.92}, "reaction_energy_eV": {"HSE06": -1.74, "HISS": -1.98, "r²SCAN": -1.8}, "agreement_of_the_functionals": {"spread_of_the_barrier": "0.06 eV, or 33% of HSE06's barrier", "all_give_the_reaction_energy_one_sign": true}, "paths": {"HSE06": {"distance_along_it_angstrom": [0.0, 0.47, 1.01, 1.65, 2.17, 2.71, 3.33], "uncorrected_energy_eV": [0.0, 0.05, 0.17, -0.67, -1.29, -1.59, -1.74], "lengths_angstrom": {"Ga81–H321": [2.06, 1.89, 1.69, 1.59, 1.63, 1.69, 1.74], "Ga117–H322": [2.91, 2.63, 2.27, 1.81, 1.64, 1.66, 1.71], "Ga121–H321": [2.56, 2.51, 2.46, 2.45, 2.35, 2.47, 2.77], "Ga121–H322": [2.17, 2.16, 2.1, 2.05, 2.05, 1.83, 1.7], "Ga125–H321": [2.55, 2.49, 2.42, 2.39, 2.19, 1.85, 1.72], "H321–H322": [0.77, 0.79, 0.93, 1.54, 1.8, 1.85, 1.86]}}, "r²SCAN": {"distance_along_it_angstrom": [0.0, 0.43, 0.91, 1.52, 2.04, 2.64, 3.23], "uncorrected_energy_eV": [0.0, 0.04, 0.12, -0.58, -1.27, -1.65, -1.8], "lengths_angstrom": {"Ga81–H321": [2.02, 1.86, 1.69, 1.58, 1.61, 1.69, 1.73], "Ga117–H322": [2.87, 2.6, 2.29, 1.86, 1.64, 1.67, 1.7], "Ga121–H321": [2.54, 2.51, 2.46, 2.43, 2.35, 2.49, 2.76], "Ga121–H322": [2.16, 2.14, 2.09, 2.01, 2.03, 1.79, 1.7], "Ga125–H321": [2.54, 2.48, 2.42, 2.39, 2.2, 1.83, 1.71], "H321–H322": [0.77, 0.8, 0.91, 1.47, 1.78, 1.86, 1.86]}}}, "hydrogen's_vibrations_in_r²SCAN": {"moving_atoms_with_all_others_held": ["H321", "H322"], "harmonic_modes_per_cm": {"start": [498, 720, 827, 889, 1033, 3659], "top": ["438i", 660, 937, 1062, 1434, 1981], "end": [596, 734, 821, 1298, 1510, 1633]}, "zero_point_energy_to_add_eV": {"barrier": {"H": -0.096, "D": -0.068}, "reverse_barrier": {"H": -0.032, "D": -0.023}, "reaction_energy": {"H": -0.064, "D": -0.045}}}, "rates": {"about": "Estimates as (kT/h) exp(−barrier/kT), with any zero-point term above, and with no entropy or tunnelling. They are for atoms that already lie as at that end, so the supply of a reactant isn't in them. A barrier under 0.15 eV has none, nor has a path with no top between its ends, or an end that is held or that lies over a dip. The isotope ratio is from the harmonic partition functions of the modes above. An error of 0.1 eV is a factor of 18 at 125 °C, and of 6 at 400 °C.", "reverse at 125 °C": {"log10_per_second": {"HSE06": -11.0, "HISS": -14.0, "r²SCAN": -11.0}, "spread_in_decades": 3.0, "rate_over_that_with_D_for_every_moving_H": 1.5}, "reverse at 400 °C": {"log10_per_second": {"HSE06": -1.0, "HISS": -2.8, "r²SCAN": -1.0}, "spread_in_decades": 1.8, "rate_over_that_with_D_for_every_moving_H": 1.4}}, "electrons_in_HSE06": {"gap of GaN, eV": 3.21, "start": {"iao_charges": {"H321": 0.01, "H322": 0.04, "Ga125": 0.71, "Ga121": 0.7, "Ga117": 0.55, "Ga81": 0.87}, "localised orbitals over the valence edge of GaN": [{"eV": 0.33, "spin": "both", "filling": 1.0, "largest_shares": {"Ga117": 0.17, "H322": 0.11, "Ga121": 0.08, "Ga125": 0.08}}, {"eV": 3.57, "spin": "both", "filling": 0.0, "largest_shares": {"Ga121": 0.15, "Ga125": 0.09, "H322": 0.07, "Ga117": 0.06}}]}, "top": {"iao_charges": {"H321": -0.11, "H322": 0.06, "Ga125": 0.79, "Ga121": 0.74, "Ga117": 0.56, "Ga81": 0.82}, "localised orbitals over the valence edge of GaN": [{"eV": 0.72, "spin": "both", "filling": 1.0, "largest_shares": {"H321": 0.15, "H322": 0.15, "Ga117": 0.13, "Ga121": 0.06}}, {"eV": 3.48, "spin": "both", "filling": 0.0, "largest_shares": {"Ga121": 0.14, "H322": 0.13, "Ga125": 0.12, "N104": 0.05}}]}, "end": {"iao_charges": {"H321": -0.18, "H322": -0.18, "Ga125": 0.79, "Ga121": 0.8, "Ga117": 0.81, "Ga81": 0.81}, "localised orbitals over the valence edge of GaN": [{"eV": 3.8, "spin": "both", "filling": 0.0, "largest_shares": {"Ga125": 0.12, "H321": 0.12, "Ga81": 0.1, "H322": 0.06}}]}}, "ends_in_HSE06": {"start": [{"atom": "H321", "bonds_angstrom": {"H322": 0.769}}, {"atom": "H322", "bonds_angstrom": {"H321": 0.769}}, {"atom": "Ga125", "bonds_angstrom": {"N141": 1.91, "N104": 1.918, "N106": 1.946}, "bond_angles_degrees": [109.1, 111.8, 114.9]}, {"atom": "Ga121", "bonds_angstrom": {"N137": 1.912, "N101": 1.921, "N110": 1.95}, "bond_angles_degrees": [108.8, 111.4, 114.8]}, {"atom": "Ga117", "bonds_angstrom": {"N133": 1.966, "N105": 1.978, "N112": 1.979}, "bond_angles_degrees": [104.9, 107.1, 107.3]}, {"atom": "Ga81", "bonds_angstrom": {"N69": 1.876, "N73": 1.892, "N77": 1.893}, "bond_angles_degrees": [118.0, 118.2, 120.5]}], "end": [{"atom": "H321", "bonds_angstrom": {"Ga125": 1.717, "Ga81": 1.737}, "bond_angles_degrees": [149.5]}, {"atom": "H322", "bonds_angstrom": {"Ga121": 1.704, "Ga117": 1.713}, "bond_angles_degrees": [158.4]}, {"atom": "Ga125", "bonds_angstrom": {"H321": 1.717, "N106": 1.903, "N104": 1.906, "N141": 1.941}, "bond_angles_degrees": [95.9, 96.6, 111.5, 111.7, 116.2, 123.9]}, {"atom": "Ga121", "bonds_angstrom": {"H322": 1.704, "N101": 1.906, "N137": 1.914, "N110": 1.928}, "bond_angles_degrees": [93.3, 94.3, 111.5, 112.3, 117.0, 127.1]}, {"atom": "Ga117", "bonds_angstrom": {"H322": 1.713, "N105": 1.904, "N133": 1.913, "N112": 1.93}, "bond_angles_degrees": [93.4, 93.9, 111.5, 112.4, 116.8, 127.5]}, {"atom": "Ga81", "bonds_angstrom": {"H321": 1.737, "N77": 1.905, "N69": 1.915, "N73": 1.917}, "bond_angles_degrees": [87.0, 110.1, 111.9, 113.1, 116.4, 116.5]}]}, "near_atoms_in_HSE06_angstrom": {"start": {"H322": [-0.53, -0.31, -0.35], "H321": [-1.09, -0.62, -0.79], "Ga121": [0.3, -1.75, 1.03], "Ga81": [0.24, 0.14, -2.16], "Ga125": [-1.38, 1.13, 1.04], "Ga117": [1.73, 0.99, 0.95], "N110": [-1.3, -2.6, 0.31], "N106": [-2.91, 0.17, 0.31], "N73": [0.27, -1.74, -2.38], "N77": [-1.37, 1.1, -2.38], "N69": [1.86, 1.07, -2.33], "N104": [-1.34, 2.9, 0.29], "N101": [1.85, -2.61, 0.29], "Ga94": [-1.33, -2.63, -1.67], "Ga90": [-2.95, 0.16, -1.67], "N112": [1.82, 2.86, 0.3], "N105": [3.39, 0.14, 0.3], "N141": [-1.35, 1.07, 2.94], "N137": [0.25, -1.71, 2.94], "Ga114": [-2.92, -1.69, 0.94], "Ga145": [0.25, 0.15, 3.56], "Ga88": [-1.34, 2.91, -1.68], "N133": [1.84, 1.06, 2.91], "Ga113": [3.44, -1.69, 0.94], "N66": [-2.92, -1.69, -2.3], "Ga57": [0.26, -1.75, -4.35], "Ga61": [-1.39, 1.1, -4.35], "Ga118": [-4.54, 1.07, 0.94], "Ga152": [-1.34, 2.92, 3.56], "Ga149": [1.86, -2.63, 3.56], "Ga53": [1.88, 1.09, -4.33], "N33": [0.25, 0.14, -4.86], "Ga127": [1.85, -4.47, 0.94], "Ga153": [3.43, 0.14, 3.54], "Ga126": [5.0, 1.06, 0.93]}, "top, those over 0.1 Å from the start": {"H322": [0.0, 0.0, 0.0], "H321": [-0.59, -0.28, -0.67]}, "end, those over 0.1 Å from the start": {"H322": [0.95, -0.27, 0.87], "H321": [-0.34, 0.51, -0.22], "Ga121": [0.35, -1.86, 1.04], "Ga81": [0.15, 0.2, -1.86], "Ga125": [-1.49, 1.15, 0.88], "Ga117": [2.02, 1.05, 1.04], "N73": [0.24, -1.67, -2.28], "N105": [3.5, 0.12, 0.29], "N141": [-1.3, 1.04, 2.81]}}, "other_routes_in_r²SCAN": ["Its top lies 0.01 eV over the given one's.", "Its top lies 0.00 eV over the given one's."], "run_times": ["r²SCAN relaxation in our DFT code (320 atoms): 90 s on 16 vCPUs (AMD EPYC).", "r²SCAN single point with a search for lower states in our DFT code, 4 runs (320 to 321 atoms): 120 to 465 s each on 32 vCPUs (AMD EPYC, Intel Xeon).", "sketches of the reaction's routes from a model of springs: 4 s on 2 vCPUs (AMD EPYC).", "searches for saddles and their ends with a learned potential, and not DFT (321 atoms): 19 s on one shared H100.", "r²SCAN single point in our DFT code, 3 runs (321 atoms): 73 to 147 s each on 16 vCPUs (AMD EPYC, Intel Xeon).", "r²SCAN relaxation of a reaction's end in our DFT code, 6 runs (321 atoms): 103 to 440 s each on 16 vCPUs (AMD EPYC 9755, Intel Xeon, Intel Xeon 6975P-C, Intel Xeon Platinum 8375C).", "r²SCAN elastic band in our DFT code, 3 runs (321 atoms): 600 to 1,191 s each on 32 vCPUs (AMD EPYC, Intel Xeon).", "HSE06 relaxation in our DFT code (320 atoms): 226 s on 32 vCPUs (AMD EPYC).", "HSE06 single point with a search for lower states in our DFT code (320 atoms): 52 s on one H200.", "HSE06 relaxation of a reaction's end in our DFT code, 2 runs (321 atoms): 198 to 216 s each on 32 vCPUs (AMD EPYC, Intel Xeon).", "HSE06 elastic band in our DFT code (321 atoms): 138 s on one H100.", "HSE06 single point with a search for lower states in our DFT code, 3 runs (321 atoms): 52 to 56 s each on one H100.", "HISS single point with a search for lower states in our DFT code, 3 runs (321 atoms): 66 to 69 s each on one H100.", "HISS single point with a search for lower states in our DFT code (320 atoms): 78 s on one H200.", "r²SCAN displacements of hydrogen in our DFT code, 3 runs (321 atoms): 545 to 712 s each on 16 vCPUs (AMD EPYC)."]}